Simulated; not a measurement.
{"formula": "Dy2O3", "space_group": "P-3m1", "property": "point defect", "of": {"defect": "Mg on Dy's site"}, "method": {"name": "HSE06 supercell at one k-point, with the atoms held where r²SCAN left them after a search in PBEsol, and corrected for its size", "program": "VASP 6.6.1, with our DFT code for the band gap and the permittivities, and pydefect 0.10.1 for the correction", "known_error": "Only two deep acceptors' levels were checked, which were 0.06 and 0.13 eV deeper than measured; it binds localised holes less deeply than our study in r²SCAN, by up to 2 eV in the widest gaps."}, "notes": ["Charges from +3 to −1 were calculated, in a supercell of 70 atoms whose images lie 9.7 Å apart. There, at one mean-value k-point, away from Γ, VASP relaxed 13 defect structures with PBEsol, and then, with r²SCAN, the best at each charge that the defect held. A relaxation stops, often at its first step in the second functional, once it is predicted to gain under 4 meV more in the first or 8 meV in the second, and that gain is counted. One that runs out of steps may have up to 50 meV left. The size correction (after Kumagai and Oba) uses a static permittivity of 18.4 to 18.8 by axis.", "This Mg has no valence electron left to give once the defect's charge is −1, so at +1 the further holes are on the host's atoms, some of which may have formed a new bond. Only the nearest neighbours are listed, so longer bonds may be left out.", "The remaining notes are on the crystal's structure and ground state.", "Dy is calculated as trivalent, with its 4f electrons held in the core, so their moment and levels are left out. Its PAW file is pslibrary's, regenerated with an added f projector that was set by agreement with VASP.", "The gap in r²SCAN is usually too narrow, but the 4f levels that are left out, above all Pr's and Tb's, can really lie inside a wide gap, and make the real one narrower still."], "caution": "Some of these results are doubtful; see the notes after them.", "structure": {"cell": {"a": 3.656, "c": 5.808}, "sites": [["Dy", "2d", "1/3", "2/3", 0.2491], ["O", "1a", 0, 0, 0], ["O", "2d", "1/3", "2/3", 0.6459]], "relaxed_in": "r²SCAN", "starting_structure": "a calculated one from the Open Quantum Materials Database"}, "values": {"host_band_gap_eV": 5.75, "stable_charges": [1, -1], "further_charges_may_be_stable": true, "transition_levels": [{"charges": "+1/-1", "above_valence_band_eV": 0.73, "below_conduction_band_eV": 5.02}]}, "ground_state": {"method": "r²SCAN", "program": "our DFT code", "energy_above_hull_meV_per_atom": 44, "magnetic_order_without_4f_moments": "none"}, "notes_on_the_results": {"notes": ["VASP then ran HSE06 on three of the defect's structures and on the perfect cell, with the atoms held. Those are the states that were stable in r²SCAN or might become so, and the hybrid hasn't tested any other charge. The valence-band top is the perfect cell's highest level, moved by r²SCAN's step from its k-point to the true top, and the gap of 5.7 eV is HSE06's by our DFT code. The 4f electrons of Dy are held in the core, so any band edge, level or trapping that they would bring is left out.", "As the Fermi level rises through the gap, the defect's charge goes from +1 to −1. (+1/−1) lies 0.73 eV above the valence-band top and 5.02 eV below the conduction-band bottom. It takes more than one electron at once, but there the charge 0 lies 0.02 eV higher, so near that a negative U isn't shown.", "Counting from the valence-band top, the study from r²SCAN's energies, in the same gap, has (+1/0) unsettled at 0.25 eV; (0/−1) at 0.98 eV. That study's energy at a charge of 0 isn't plain r²SCAN's, whose self-interaction tends to spread a carrier. The trapped hole's energy is taken from its orbital, as calculated in the same structure without that carrier.", "At a charge of −1, it has 4 O at 1.98 to 2.06 Å, where Dy had 7 O at 2.20 to 2.56 Å (of which 3 O are now 3.04 Å away), and lies 0.5 Å off the site. At a charge of +1, it has 6 O at 2.00 to 2.74 Å, where Dy had 7 O at 2.20 to 2.56 Å (of which 1 O is now 2.85 Å away), and lies 0.4 Å off the site, and one O atom has moved 1.0 Å towards the defect's site.", "At a charge of +1, HSE06 leaves a force of 1.1 eV/Å, net of any in the perfect cell, on an atom, so that state might gain up to some tenths of an eV by relaxing. With self-interaction taken out, the study in r²SCAN traps a hole 0.98 eV from the valence-band top, at a charge of 0. Methods can differ by half an eV or more on such a carrier, even on one structure.", "HSE06 often makes so wide a gap too narrow, by a few tenths of an eV or, in the widest, by over 2 eV, so levels may lie further from one edge or both than is given, and one just inside the true gap may be missed.", "The remaining notes are on the crystal's structure and ground state.", "The crystal lies 44 meV per atom above another structure of this formula, one from the Materials Project in space group Ia-3."]}, "run_times": {"this_property": ["Our DFT code, r²SCAN single point (5 atoms, 196 k-points): 5 s on 4 vCPUs (AMD EPYC).", "Our DFT code, HSE06 single point with band energies (5 atoms, 100 k-points, bands at 3 k-points): 19 s on 16 vCPUs (AMD EPYC).", "Our DFT code, r²SCAN single point with band energies (5 atoms, 320 k-points, bands at 4 k-points): 5 s on 4 vCPUs (AMD EPYC).", "Our DFT code, r²SCAN DFPT Γ-point phonons, permittivity and Born charges with their ground state (5 atoms, 196 k-points, 256-point k-mesh for the field's response in a reduced basis, 864-point k-mesh for the sum of the electric susceptibility): 90 s on 4 vCPUs (AMD EPYC).", "pydefect, finite-size charge corrections, 23 runs: 2 to 5 s each on 4 vCPUs, summing to 65 s.", "Its runs, timed or not, include those on the perfect crystal, and the semilocal search for the defect's structures."]}}